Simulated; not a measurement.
{"about": "The threshold displacement energy is the least kinetic energy that one atom of a crystal has to be given for a defect to be left behind. It decides which ions and electrons damage the crystal in plasma etching, ion implantation and electron microscopy, and it depends strongly on the direction of the kick.", "case": "F, bonded to 2 Al, in AlF3 (α-AlF₃ structure), kicked in one direction (random direction 4, along [−0.58 −0.37 0.94 1], 82° from pointing at a bonded neighbour)", "series": ["Displacing F, bonded to 2 Al, in AlF3 (α-AlF₃ structure), as the kick's direction (indexed in hexagonal axes) changes", "Displacing an atom X, bonded to 2 A, in crystals AX3 of the α-AlF₃ structure, with the kick's direction fixed (random direction 4, along [−0.58 −0.37 0.94 1], 82° from pointing at a bonded neighbour), as the crystal changes"], "method": "Born–Oppenheimer molecular dynamics in r²SCAN, in VASP (plane waves to 450 eV, the PAW files Al_GW, F_GW_new, the Γ point alone, no spin, and Gaussian smearing of 0.1 eV), in a cell of 176 atoms at the lattice constants of r²SCAN. One atom of the relaxed crystal is given the kick, and our own velocity Verlet integrator moves the atoms on VASP's forces. Friction on the half of the atoms that lie farthest from the kick stands in for the rest of the crystal. A trajectory ends once every atom is back on a site of its own element, though not necessarily its first one, or once the damage has stopped changing. What is left is then relaxed, and counts as damage if an atom is still out of place and the cell lies over 0.5 eV above the perfect one. The kick is raised in strides of 20%, or more while no atom gets far, and the first stride that leaves damage is halved. Where an atom first went over 1.8 bonds and came back, at under two thirds of the threshold, the kicks 9.5% on either side are tried too. In this direction the damage was watched three times as long as in others, since that of one kick had healed, or seemed to change, after the usual time.", "limits": "The nuclei are classical and start at rest, with no thermal or zero-point motion, which would blur the threshold. The electrons stay in their lowest state without spin, so excited states and doping play no part. The cell as a whole is neutral, though a vacancy and an interstitial in it can take opposite charges. Damage counts as lasting if it's still there at the end, however small the barrier to its healing, so much of it may not survive at room temperature. A stronger kick doesn't always leave more damage, and a narrow window of damage can be missed between the kicks that were tried, or below them.", "tests_of_the_method": "The cell's size, the friction and the rules for ending a trajectory were tested without DFT, on 180 thresholds in eight classical models of Si, diamond, SiC, GaN, CdTe, quartz and MgO, against longer runs in cells of about 4,000 atoms with no friction, and with the damage relaxed in both. Of the thresholds for any damage, 60% were the same and 86% within 20%, but 8% differed by over a factor of 1.5, and those for a vacancy and an interstitial did about as well. In the same models a search in steps of 9.5% found a lower window of damage in a tenth of the cases, a median 30% lower. The PAW files' errors at short range are from two free atoms' energy in r²SCAN, in VASP at 400 eV, less that with all electrons, in PySCF. Of 24 relaxed vacancy–interstitial pairs that were drawn at random (in Al2O3, AlN, GaAs, Ge, MgO, Si3N4, SiC, SiGe, SiO2), and run for 0.5 ps at about 250 K, 24 lasted. ", "lab_check": "In crystals of this sort these thresholds haven't been checked against measurements. In oxides, the same method's least thresholds for O came out 60% and 72% under two measured ones.", "crystal_in_r²SCAN": {"name": "AlF3 (α-AlF₃ structure)", "axes_in_which_directions_are_indexed_Å": {"a": [4.844, 0.0, 0.0], "b": [-2.422, 4.195, 0.0], "c": [0.0, 0.0, 12.475]}, "volume_per_atom_Å³": 10.56, "masses_Da": {"Al": 26.98, "F": 19.0}, "shortest_distance_between_the_supercell's_images_Å": 12.9, "the_struck_atom's_bonds_Å": {"Al": [1.8, 1.8]}, "the_struck_atom's_Bader_charge": -0.86, "mean_Bader_charges": {"Al": 2.58, "F": -0.86}}, "direction": {"name": "random direction 4, along [−0.58 −0.37 0.94 1], 82° from pointing at a bonded neighbour", "unit_vector": [-0.294, -0.385, 0.875], "atoms_near_its_line": [{"element": "Al", "ahead_Å": 0.24, "aside_Å": 1.78}, {"element": "F", "ahead_Å": 2.81, "aside_Å": 0.86}, {"element": "Al", "ahead_Å": 3.31, "aside_Å": 1.64}, {"element": "F", "ahead_Å": 3.92, "aside_Å": 1.53}, {"element": "F", "ahead_Å": 4.71, "aside_Å": 1.7}, {"element": "F", "ahead_Å": 4.93, "aside_Å": 1.72}]}, "threshold_displacement_energy_in_r²SCAN": {"for_any_lasting_damage": {"eV": 18.0, "between_eV": [17.2, 18.8]}, "for_a_vacancy_and_an_interstitial": {"eV": 19.7, "between_eV": [18.8, 20.6]}, "about": "Each is the middle of the two kicks that it lies between. The second needs an empty site: one that is left over when as many sites as possible are each given an atom of their own, within 0.8 of their shortest bond, or 0.65 for an atom of another element that has a nearer site. In this open network, an atom with up to four neighbours also fills its first site while it keeps half of them, and has no bond to its own element. And a left-over site with up to four neighbours counts as empty only if the changes in all the atoms' coordination numbers, taken without sign and with 2 more for each bond between anions, add up to more than its own number of neighbours. Otherwise the network is taken to have only switched bonds. The second is usually sought up to three times the first, or 153 eV. The first also counts switched bonds and swapped atoms, if they cost over 0.5 eV. Either counts damage among any of the crystal's elements, and not only the struck one."}, "kicks_tried_in_r²SCAN": [{"kick_eV": 11.9, "outcome": "no damage: the crystal healed", "farthest_move_of_the_struck_atom_Å": 1.98, "most_kinetic_energy_of_another_atom_eV": 3.5, "fs": 112, "steps": 50, "drift_in_energy_as_percent_of_the_kick": 1.7}, {"kick_eV": 14.3, "outcome": "no damage: the crystal healed", "farthest_move_of_the_struck_atom_Å": 2.33, "most_kinetic_energy_of_another_atom_eV": 4.7, "fs": 138, "steps": 60, "drift_in_energy_as_percent_of_the_kick": 2.4}, {"kick_eV": 17.2, "outcome": "no damage: the crystal healed", "farthest_move_of_the_struck_atom_Å": 2.72, "most_kinetic_energy_of_another_atom_eV": 5.9, "fs": 417, "steps": 130, "drift_in_energy_as_percent_of_the_kick": -1.1}, {"kick_eV": 18.8, "outcome": "damage with no empty site (atoms between sites or sharing one: 1 F; atoms that are shifted, but keep their neighbours: 1 F)", "farthest_move_of_the_struck_atom_Å": 3.23, "most_kinetic_energy_of_another_atom_eV": 6.6, "stored_energy_eV": 4.0, "fs": 1096, "steps": 298, "drift_in_energy_as_percent_of_the_kick": -2.3}, {"kick_eV": 20.6, "outcome": "damage (empty sites: 1 F; atoms between sites or sharing one: 1 F)", "farthest_move_of_the_struck_atom_Å": 4.62, "most_kinetic_energy_of_another_atom_eV": 7.3, "stored_energy_eV": 5.45, "fs": 704, "steps": 204, "drift_in_energy_as_percent_of_the_kick": -1.5}], "course_of_the_weakest_damaging_kick_in_r²SCAN": {"kick_eV": 18.8, "columns": ["fs", "the struck atom's distance from its site, Å", "its kinetic energy, eV", "the cell's potential energy, eV"], "rows": [[3.26, 0.45, 18.18, 0.63], [4.07, 0.56, 17.82, 0.98], [6.54, 0.88, 16.25, 2.52], [9.08, 1.2, 13.81, 4.83], [13.71, 1.68, 7.61, 9.67], [21.17, 2.14, 3.64, 7.65], [30.89, 2.51, 2.06, 10.75], [44.8, 2.84, 0.23, 12.24], [69.83, 2.85, 0.73, 12.81], [101.85, 3.05, 0.33, 11.47], [152.94, 2.68, 0.33, 11.02], [226.49, 2.33, 0.1, 10.11], [340.91, 2.96, 0.1, 8.46], [512.53, 2.88, 0.0, 6.17], [765.3, 2.86, 0.0, 4.94]], "highest_potential_energy": {"eV": 13.01, "as_percent_of_the_kick": 69, "fs": 59.3, "the_struck_atom's_distance_from_its_site_Å": 2.9}, "most_kinetic_energy_of_another_atom": {"element": "F", "eV": 6.61, "fs": 22.6}, "closest_approaches_Å": {"Al–Al": 3.03, "Al–F": 1.53, "F–F": 1.5}, "error_of_the_PAW_files_for_two_free_atoms_that_close_as_percent_of_the_kick": {"Al–F": 0.2, "F–F": 0.6}}, "what_it_leaves_in_r²SCAN": {"kick_eV": 18.8, "the_struck_atom_ends": "on another site of its own element, 2.9 Å from its start", "empty_sites": [], "atoms_out_of_place": 2, "those_atoms": [{"atom": "another F (number 101)", "moved_Å": 2.54, "nearest_site": "F", "from_that_site_Å": 1.25, "neighbours_Å": [["Al", 1.72]]}, {"atom": "another F (number 102)", "moved_Å": 1.05, "nearest_site": "F", "from_that_site_Å": 1.05, "neighbours_Å": [["Al", 1.76], ["Al", 1.78]], "note": "It keeps the neighbours that it started with."}], "atoms_that_took_a_like_atom's_site": 2, "stored_energy_eV": 4.0, "stored_as_percent_of_the_kick": 21}, "what_the_weakest_kick_that_empties_a_site_leaves_in_r²SCAN": {"kick_eV": 20.6, "the_struck_atom_ends": "between sites, 4.6 Å from its start", "empty_sites": [{"element": "F", "from_the_struck_atom's_site_Å": 0.0}], "atoms_out_of_place": 1, "those_atoms": [{"atom": "the struck F (number 2)", "moved_Å": 4.64, "nearest_site": "F", "from_that_site_Å": 1.49, "from_the_nearest_empty_site_or_its_periodic_image_Å": 4.64, "neighbours_Å": [["Al", 1.85], ["Al", 1.86]]}], "atoms_that_took_a_like_atom's_site": 0, "stored_energy_eV": 5.45, "stored_as_percent_of_the_kick": 26}, "energies_by_method": {"about": "Single points in VASP, without spin, on the r²SCAN structures from the kick of 18.8 eV, each less the perfect cell's energy in the same method. They show how far the methods agree on the energies behind the threshold, and aren't thresholds themselves.", "potential_energy_of_its_highest_frame": {"r²SCAN": {"eV": 13.01}, "PBEsol": {"eV": 12.25, "percent_over_r²SCAN": -5.8}, "RPBE": {"eV": 12.65, "percent_over_r²SCAN": -2.7}, "HSE06": {"eV": 13.08, "percent_over_r²SCAN": 0.6}, "with_other_settings": {"r²SCAN on four k-points": {"eV": 13.01, "percent_over_r²SCAN": 0.0}}, "the_methods_agree_on_its_sign": true}, "energy_stored_in_the_relaxed_damage": {"r²SCAN": {"eV": 4.0}, "PBEsol": {"eV": 3.9, "percent_over_r²SCAN": -2.6}, "RPBE": {"eV": 4.18, "percent_over_r²SCAN": 4.4}, "HSE06": {"eV": 4.03, "percent_over_r²SCAN": 0.9}, "with_other_settings": {"r²SCAN on four k-points": {"eV": 4.0, "percent_over_r²SCAN": 0.0}}, "the_methods_agree_on_its_sign": true}, "spin": "In r²SCAN, a start from parallel moments on the atoms around the damage finds no lower state with spin."}, "projectiles_from_r²SCAN's_threshold_for_any_damage": {"about": "The least energy with which each could hand a free atom of this element 18.0 eV, in one head-on collision. These aren't a real ion's thresholds: it loses energy on its way in and pushes on several atoms at once, but in a compound can hand on more by way of another element's atom.", "ions_eV": {"H": 94.1, "He": 31.3, "B": 19.5, "F": 18.0, "Ar": 20.6, "As": 27.9, "Xe": 40.7}, "electron_keV": 137.0}, "doubts": ["Some of these results are doubtful; see the notes after them."], "structures": {"about": "Lengths are in Å, positions are Cartesian, and atoms are counted from 0.", "primitive_cell": {"symbols": ["Al", "Al", "F", "F", "F", "F", "F", "F"], "cell": [[2.422, 1.3984, 4.1584], [-2.422, 1.3984, 4.1584], [0.0, -2.7967, 4.1584]], "positions": [[0.0, 0.0, 6.2376], [0.0, 0.0, 0.0], [-0.4481, -1.3984, 5.198], [1.435, 0.3111, 5.198], [-0.987, 1.0872, 5.198], [0.4481, 1.3984, 7.2772], [-1.435, -0.3111, 7.2772], [0.987, -1.0872, 7.2772]]}, "struck_atom_of_the_primitive_cell": 2, "supercell_in_primitive_vectors": [[0, 3, -2], [-2, 0, 3], [2, 1, 0]], "struck_atom_of_the_supercell": {"number": 2, "starts_at": [-5.292, -4.195, 9.356]}, "supercell_after_the_kick_of_18.8_eV": {"symbols": ["Al", "Al", "F", "F", "F", "F", "F", "F", "Al", "Al", "F", "F", "F", "F", "F", "F", "Al", "Al", "F", "F", "F", "F", "F", "F", "Al", "Al", "F", "F", "F", "F", "F", "F", "Al", "Al", "F", "F", "F", "F", "F", "F", "Al", "Al", "F", "F", "F", "F", "F", "F", "Al", "Al", "F", "F", "F", "F", "F", "F", "Al", "Al", "F", "F", "F", "F", "F", "F", "Al", "Al", "F", "F", "F", "F", "F", "F", "Al", "Al", "F", "F", "F", "F", "F", "F", "Al", "Al", "F", "F", "F", "F", "F", "F", "Al", "Al", "F", "F", "F", "F", "F", "F", "Al", "Al", "F", "F", "F", "F", "F", "F", "Al", "Al", "F", "F", "F", "F", "F", "F", "Al", "Al", "F", "F", "F", "F", "F", "F", "Al", "Al", "F", "F", "F", "F", "F", "F", "Al", "Al", "F", "F", "F", "F", "F", "F", "Al", "Al", "F", "F", "F", "F", "F", "F", "Al", "Al", "F", "F", "F", "F", "F", "F", "Al", "Al", "F", "F", "F", "F", "F", "F", "Al", "Al", "F", "F", "F", "F", "F", "F", "Al", "Al", "F", "F", "F", "F", "F", "F"], "cell": [[-7.2661, 9.7886, 4.1584], [-4.8441, -11.1869, 4.1584], [2.422, 4.1951, 12.4751]], "positions": [[-4.84, -2.8, 10.41], [-4.83, -2.79, 4.14], [-6.84, -5.52, 11.39], [-3.41, -2.55, 9.34], [-5.81, -1.73, 9.34], [-4.39, -1.42, 11.46], [-6.28, -3.08, 11.43], [-3.86, -3.9, 11.43], [-4.85, -5.58, 14.53], [-4.72, -5.43, 8.19], [-5.34, -6.94, 13.44], [-3.4, -5.3, 13.5], [-5.81, -4.47, 13.5], [-4.39, -4.2, 15.59], [-6.29, -5.9, 15.57], [-3.88, -6.67, 15.58], [-7.28, -1.4, 14.59], [-7.28, -1.41, 8.33], [-7.71, -2.8, 13.56], [-5.87, -1.11, 13.52], [-8.27, -0.32, 13.54], [-6.8, 0.0, 15.6], [-8.71, -1.7, 15.62], [-6.28, -2.48, 15.62], [-9.66, 2.81, 14.55], [-9.68, 2.8, 8.34], [-10.16, 1.4, 13.55], [-8.31, 3.14, 13.44], [-10.8, 3.85, 13.55], [-9.2, 4.23, 15.54], [-10.96, 2.51, 15.7], [-8.62, 1.73, 15.53], [-9.7, 0.01, 18.7], [-9.71, 0.0, 12.51], [-10.14, -1.42, 17.7], [-8.31, 0.36, 17.61], [-10.83, 1.02, 17.7], [-9.27, 1.44, 19.7], [-11.04, -0.33, 19.82], [-8.61, -1.01, 19.71], [-0.03, 0.0, 6.24], [-0.01, 0.01, -0.01], [-0.43, -1.4, 5.19], [1.41, 0.32, 5.22], [-1.03, 1.09, 5.21], [0.39, 1.43, 7.25], [-1.46, -0.31, 7.28], [0.96, -1.06, 7.3], [-2.43, 1.37, 10.43], [-2.48, 1.43, 4.22], [-2.88, -0.05, 9.4], [-1.25, 1.87, 9.14], [-3.78, 2.27, 9.78], [-1.94, 2.8, 11.42], [-3.69, 0.95, 11.66], [-1.29, 0.34, 11.33], [-2.41, -1.42, 14.58], [-2.42, -1.41, 8.32], [-2.86, -2.82, 13.54], [-1.04, -1.06, 13.48], [-3.48, -0.38, 13.64], [-1.95, -0.01, 15.6], [-3.81, -1.75, 15.66], [-1.39, -2.49, 15.59], [-2.46, -4.2, 18.76], [-2.41, -4.2, 12.48], [-2.87, -5.59, 17.7], [-1.04, -3.82, 17.74], [-3.44, -3.12, 17.73], [-2.06, -2.78, 19.87], [-3.89, -4.47, 19.83], [-1.46, -5.25, 19.79], [-4.84, 5.6, 10.36], [-4.76, 5.58, 4.14], [-5.29, 4.2, 9.34], [-3.38, 5.91, 9.37], [-5.8, 6.7, 9.31], [-4.43, 7.0, 11.42], [-6.28, 5.29, 11.4], [-3.86, 4.52, 11.42], [-4.84, 2.8, 14.54], [-4.84, 2.72, 8.41], [-5.32, 1.38, 13.54], [-3.42, 3.1, 13.48], [-5.84, 3.88, 13.5], [-4.39, 4.19, 15.59], [-6.26, 2.51, 15.6], [-3.85, 1.7, 15.58], [-4.83, 0.01, 18.69], [-4.85, -0.04, 12.53], [-5.27, -1.41, 17.69], [-3.38, 0.31, 17.67], [-5.82, 1.1, 17.66], [-4.38, 1.39, 19.75], [-6.24, -0.29, 19.72], [-3.79, -1.07, 19.74], [-5.26, -2.74, 23.09], [-4.85, -2.82, 16.65], [-5.41, -4.19, 21.94], [-2.9, -0.06, 21.84], [-5.51, -1.77, 21.54], [-6.81, -2.07, 23.46], [-5.66, -3.73, 24.49], [-3.57, -3.54, 23.46], [-7.26, 6.98, 14.57], [-7.24, 7.01, 8.27], [-7.71, 5.59, 13.51], [-5.83, 7.29, 13.52], [-8.25, 8.06, 13.52], [-6.79, 8.37, 15.61], [-8.71, 6.69, 15.6], [-6.29, 5.88, 15.61], [-7.27, 4.19, 18.73], [-7.26, 4.21, 12.44], [-7.71, 2.8, 17.67], [-5.82, 4.5, 17.7], [-8.24, 5.28, 17.67], [-6.83, 5.56, 19.81], [-8.72, 3.91, 19.75], [-6.3, 3.08, 19.77], [-7.25, 1.4, 22.86], [-7.25, 1.41, 16.62], [-7.61, -0.04, 21.84], [-5.8, 1.69, 21.84], [-8.24, 2.47, 21.79], [-6.86, 2.84, 23.89], [-8.71, 1.11, 23.86], [-6.27, 0.42, 23.97], [-0.01, 2.83, 14.55], [-0.07, 2.88, 8.21], [-0.44, 1.41, 13.51], [1.44, 3.13, 13.52], [-0.99, 3.9, 13.5], [0.4, 4.23, 15.61], [-1.45, 2.5, 15.56], [0.98, 1.75, 15.6], [0.08, 0.06, 18.64], [0.03, -0.01, 12.49], [-0.44, -1.35, 17.65], [1.5, 0.31, 17.63], [-0.94, 1.14, 17.63], [0.51, 1.42, 19.72], [-1.36, -0.19, 19.69], [0.99, -1.05, 19.72], [-2.44, 6.98, 14.55], [-2.43, 7.02, 8.32], [-2.87, 5.57, 13.51], [-0.99, 7.26, 13.51], [-3.42, 8.05, 13.5], [-1.96, 8.39, 15.53], [-3.87, 6.67, 15.59], [-1.47, 5.91, 15.63], [-2.44, 4.16, 18.74], [-2.42, 4.19, 12.45], [-2.87, 2.78, 17.67], [-1.0, 4.49, 17.72], [-3.4, 5.26, 17.68], [-2.03, 5.48, 19.85], [-3.9, 3.85, 19.74], [-1.45, 3.04, 19.76], [-4.77, 8.38, 18.7], [-4.86, 8.39, 12.48], [-5.28, 6.96, 17.7], [-3.47, 8.68, 17.49], [-5.86, 9.43, 17.72], [-4.42, 9.81, 19.7], [-6.19, 8.01, 19.79], [-3.71, 7.32, 19.69], [-4.88, 5.57, 22.9], [-4.84, 5.58, 16.64], [-5.33, 4.15, 21.88], [-3.6, 5.88, 21.74], [-5.91, 6.67, 21.92], [-4.4, 7.0, 23.9], [-6.28, 5.28, 23.98], [-3.8, 4.53, 23.9]]}}, "notes_on_the_results": {"doubts": ["At 18.8 eV a site of F is left over, but counts as switched bonds since nearly every atom keeps its usual number of neighbours, so the threshold for a vacancy may rest on our rule for an empty site."]}, "run_times": ["r²SCAN relaxation of the crystal's own cell in VASP (8 atoms): 369 s on 16 vCPUs (Intel Xeon).", "r²SCAN relaxation in VASP (176 atoms): 437 s on 32 vCPUs (Intel Xeon).", "a leg of a r²SCAN trajectory in VASP, 15 runs (176 atoms): 707 to 4,269 s each on 32 vCPUs (AMD EPYC, Intel Xeon).", "r²SCAN relaxation after a trajectory, in VASP, 2 runs (176 atoms): 580 to 1,140 s each on 32 vCPUs (AMD EPYC).", "single points in VASP (r²SCAN, PBEsol, RPBE), 3 runs (176 atoms): 252 to 291 s each on 32 vCPUs (AMD EPYC, Intel Xeon).", "single point in VASP (r²SCAN), 4 runs (176 atoms): 249 to 662 s each on 32 vCPUs (AMD EPYC).", "single points in VASP (r²SCAN, HSE06), 3 runs (176 atoms): 1,111 to 1,565 s each on 32 vCPUs (AMD EPYC, Intel Xeon).", "r²SCAN single point in VASP, with Bader's charges by critic2 (176 atoms): 209 s on 32 vCPUs (AMD EPYC)."]}